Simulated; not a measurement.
{"formula": "K2InAs2", "space_group": "C2/m", "property": "electric field gradients and quadrupole couplings", "method": {"name": "r²SCAN+rVV10", "program": "dft", "known_error": "In our tests on 74 crystals, 83 quadrupole couplings of various elements lay typically 10% from the measured ones, and within 25% four times in five, though small ones can be far off."}, "notes": ["The gradients are for atoms at rest. Vzz is the tensor's principal value of largest size. A coupling is the size of eQVzz/h, for the isotope's tabulated quadrupole moment Q (Stone, IAEA, INDC(NDS)-0833, 2021). A site's number counts its element's sites in the structure's order.", "Spin–orbit coupling is left out, which can move the gradients at and beside In. In our tests it moved some heavy elements' by next to nothing, and Bi's in Bi₂Se₃ by over half."], "caution": "Some of these results are doubtful; see the notes after them.", "structure": {"cell": {"a": 13.557, "b": 4.594, "c": 10.927, "beta": 119.76}, "sites": [["K", "4i", 0.0159, 0, 0.1686], ["K", "4i", 0.1673, 0, 0.5855], ["In", "4i", 0.303, 0, 0.1478], ["As", "4i", 0.3299, 0, 0.9181], ["As", "4i", 0.4933, 0, 0.612]], "relaxed_in": "r²SCAN+rVV10", "starting_structure": "a calculated one from the Alexandria database"}, "values": {"sites": {"K1": {"Vzz_1e21_V_per_m2": 1.87, "asymmetry": 0.4, "isotope": "39K", "quadrupole_coupling_size_MHz": 2.72, "highest_NQR_line_MHz": 1.4}, "K2": {"Vzz_1e21_V_per_m2": -2.18, "asymmetry": 0.6, "isotope": "39K", "quadrupole_coupling_size_MHz": 3.19, "highest_NQR_line_MHz": 1.69}, "In": {"Vzz_1e21_V_per_m2": -3.2, "asymmetry": 0.91, "isotope": "115In", "quadrupole_coupling_size_MHz": 59.7, "highest_NQR_line_MHz": 9.24}, "As1": {"Vzz_1e21_V_per_m2": -9.57, "asymmetry": 0.81, "Vzz_axis": "along a", "isotope": "75As", "quadrupole_coupling_size_MHz": 72.0, "highest_NQR_line_MHz": 39.7}, "As2": {"Vzz_1e21_V_per_m2": -31.6, "asymmetry": 0.71, "Vzz_axis": "along b", "isotope": "75As", "quadrupole_coupling_size_MHz": 237, "highest_NQR_line_MHz": 128}}}, "ground_state": {"method": "r²SCAN+rVV10", "program": "dft", "energy_above_hull_meV_per_atom": 58, "magnetic_order": "none"}, "notes_on_the_results": {"notes": ["By Löwdin's projections, As1's p orbital along the axis of Vzz holds 1.46 electrons, and the two across it 1.27 each on average; As2's p orbital along the axis of Vzz holds 1.72 electrons, and the two across it 1.17 each on average. These counts move charge from anions to cations, so they compare only between sites with like neighbours, and to about 0.03 electron. In our tests such counts followed large changes of a gradient, but not always those of about 10%.", "At K1, K2 and In, a coarser mesh of k-points may change the gradient by up to a quarter, or by 0.04 × 10²¹ V/m² where it is small.", "Where the asymmetry is near 1, Vzz's sign and axis say little.", "The remaining notes are on the crystal's structure and ground state.", "The ground state's bands, in r²SCAN+rVV10, touch or overlap only slightly, and that functional can close a real gap."]}, "run_times": {"this_property": ["r²SCAN+rVV10 single point with electric field gradients, 2 runs (10 atoms): 26 s (675 k-points) and 47 s (1,470 k-points) on 16 vCPUs (Intel Xeon).", "r²SCAN+rVV10 single point (10 atoms, 300 k-points): 23 s on 16 vCPUs (Intel Xeon).", "Together these used 26 vCPU-minutes."]}}